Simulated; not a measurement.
{"formula": "MnFe2O4", "space_group": "Fd-3m", "property": "phonon spectrum", "method": {"name": "harmonic phonons by finite displacements in r²SCAN+U", "program": "The DFT code for the forces and phonopy 4.13 for the interpolation, with our own scripts for the force constants and sums", "known_error": "In our tests of r²SCAN on magnetic insulators, mostly with a U, the highest optical frequency at Γ, without any longitudinal shift, was typically 1% from the measured one and at worst 35% (17 crystals), and the entropy, which lacks the spins' part, up to 22% too low (4)."}, "notes": ["The force constants are from frozen waves at 3 distinct wavevectors, on a superlattice that is at least 12 Å across.", "The LO–TO splitting is from Born charges and ε∞ found by perturbation theory with PBEsol+U, on the crystal as relaxed in PBEsol+U, with a U of 3.5 eV on Fe and 3.9 eV on Mn, so the longitudinal modes and the highest frequency are less sure than the rest.", "The sums over the modes are given whether or not the crystal survives to each temperature, and leave out anharmonicity, thermal expansion and the spins' part.", "The forces are those of its calculated ferrimagnetic order at 0 K.", "An instability between the calculated wavevectors could be missed, as could a weak one to a uniform strain.", "The Debye temperature is that of a Debye spectrum with the same mean frequency, and can lie far from the usual one, which rests on the sound waves.", "The dispersion's lines are in the reciprocal axes of the conventional cell, and run from Γ up to the wave that doubles the primitive cell. A point with * is interpolated, which is least sure for the lowest branches, and can make a real mode imaginary. At ζ = 0 the longitudinal modes have their shift for that direction.", "The remaining notes are on the crystal's structure and ground state.", "In our tests on oxides, the gap in r²SCAN with a U missed measured ones by 0.5 eV on average, and was about as often too wide as too narrow.", "r²SCAN+U can choose the wrong magnetic order, or give one to a crystal that really has none."], "structure": {"origin_choice": 2, "cell": {"a": 8.533}, "sites": [["Mn", "8a", 0.125, 0.125, 0.125], ["Fe", "16d", 0.5, 0.5, 0.5], ["O", "32e", 0.2613, 0.2613, 0.2613]], "relaxed_in": "r²SCAN+U (U = 1.7 eV on Mn and 2.5 eV on Fe)", "starting_structure": "a calculated one from the Materials Project"}, "values": {"has_imaginary_modes": false, "highest_frequency_cm-1": 633, "optical_frequencies_at_gamma_cm-1": [128, 128, 128, 179, 179, 179, 192, 192, 192, 213, 213, 305, 305, 305, 315, 315, 315, 346, 346, 349, 349, 349, 356, 356, 356, 412, 459, 459, 459, 464, 464, 523, 523, 523, 561, 561, 561, 614, 633], "frequencies_at_zone_boundary_cm-1": {"L": [88, 88, 123, 127, 127, 167, 167, 172, 201, 201, 207, 237, 248, 248, 270, 304, 304, 320, 320, 324, 324, 330, 337, 361, 361, 376, 385, 385, 444, 444, 450, 473, 473, 518, 520, 520, 548, 548, 570, 585, 614, 633], "X": [112, 112, 124, 124, 175, 175, 178, 178, 183, 183, 230, 230, 242, 242, 281, 281, 320, 320, 320, 320, 329, 329, 357, 357, 361, 361, 408, 408, 423, 423, 500, 500, 501, 501, 514, 514, 537, 537, 561, 561, 622, 622]}, "dispersion_cm-1": {"(ζ, 0, 0)": {"ζ = 0": [0, 0, 0, 128, 128, 128, 179, 179, 179, 192, 192, 192, 213, 213, 305, 305, 315, 315, 315, 346, 346, 346, 349, 349, 349, 356, 356, 412, 459, 459, 459, 459, 464, 464, 523, 523, 561, 561, 561, 590, 614, 633], "ζ = 1/2*": [76, 76, 130, 130, 131, 146, 165, 184, 184, 191, 200, 200, 202, 250, 304, 304, 318, 325, 329, 329, 329, 341, 341, 356, 356, 368, 380, 383, 442, 454, 472, 472, 476, 478, 521, 521, 553, 553, 569, 581, 611, 632], "ζ = 1": [112, 112, 124, 124, 175, 175, 178, 178, 183, 183, 230, 230, 242, 242, 281, 281, 320, 320, 320, 320, 329, 329, 357, 357, 361, 361, 408, 408, 423, 423, 500, 500, 501, 501, 514, 514, 537, 537, 561, 561, 622, 622]}, "(ζ, ζ, 0)": {"ζ = 0": [0, 0, 0, 128, 128, 128, 179, 179, 179, 192, 192, 192, 213, 213, 305, 305, 315, 315, 315, 346, 346, 346, 349, 349, 349, 356, 356, 412, 459, 459, 459, 459, 464, 464, 523, 523, 561, 561, 561, 590, 614, 633], "ζ = 1/2*": [80, 109, 133, 135, 135, 166, 167, 174, 182, 190, 207, 217, 234, 262, 292, 298, 309, 319, 325, 326, 331, 337, 346, 349, 353, 368, 387, 393, 439, 441, 457, 478, 478, 510, 517, 525, 546, 549, 566, 584, 611, 631], "ζ = 1": [112, 112, 124, 124, 175, 175, 178, 178, 183, 183, 230, 230, 242, 242, 281, 281, 320, 320, 320, 320, 329, 329, 357, 357, 361, 361, 408, 408, 423, 423, 500, 500, 501, 501, 514, 514, 537, 537, 561, 561, 622, 622]}, "(ζ, ζ, ζ)": {"ζ = 0": [0, 0, 0, 128, 128, 128, 179, 179, 179, 192, 192, 192, 213, 213, 305, 305, 315, 315, 315, 346, 346, 346, 349, 349, 349, 356, 356, 412, 459, 459, 459, 459, 464, 464, 523, 523, 561, 561, 561, 590, 614, 633], "ζ = 1/4*": [56, 56, 125, 126, 136, 136, 173, 173, 186, 186, 188, 200, 233, 233, 304, 304, 321, 322, 322, 324, 339, 339, 345, 347, 347, 372, 372, 392, 449, 452, 452, 468, 468, 492, 521, 521, 556, 556, 568, 590, 612, 633], "ζ = 1/2": [88, 88, 123, 127, 127, 167, 167, 172, 201, 201, 207, 237, 248, 248, 270, 304, 304, 320, 320, 324, 324, 330, 337, 361, 361, 376, 385, 385, 444, 444, 450, 473, 473, 518, 520, 520, 548, 548, 570, 585, 614, 633]}}, "density_of_states": {"bin_width_cm-1": 40, "percent_of_modes": [0, 1, 3, 8, 13, 5, 5, 7, 19, 5, 4, 7, 7, 8, 5, 5]}, "mean_frequency_cm-1": 344, "mean_frequency_by_element_cm-1": {"Mn": 212, "Fe": 241, "O": 429}, "debye_temperature_of_the_mean_frequency_K": 660, "widest_gap_cm-1": 19, "branch_groups": [{"branches": 40, "range_cm-1": [0, 591], "kinetic_energy_percent": {"O": 55, "Fe": 30, "Mn": 15}}, {"branches": 2, "range_cm-1": [610, 633], "kinetic_energy_percent": {"O": 96}}], "zero_point_energy_meV_per_atom": 64.0, "vibrational_free_energy_meV_per_atom": {"50 K": 64, "100 K": 63, "200 K": 55, "298 K": 40, "600 K": -43, "1000 K": -210}, "vibrational_entropy_J_per_K_mol_atoms": {"50 K": 0.7, "100 K": 3.6, "200 K": 11.3, "298 K": 18.3, "600 K": 33.5, "1000 K": 45.8}, "isochoric_heat_capacity_J_per_K_mol_atoms": {"50 K": 2.0, "100 K": 7.0, "200 K": 15.4, "298 K": 19.5, "600 K": 23.4, "1000 K": 24.3}, "isochoric_specific_heat_at_298_K_J_per_g_K": 0.593, "mean_on_site_force_constant_N_per_m": {"Mn": 178, "Fe": 232, "O": 187}, "rms_displacement_along_one_axis_at_298_K_Å": {"Mn": 0.073, "Fe": 0.07, "O": 0.074}, "rms_displacement_along_one_axis_at_0_K_Å": {"Mn": 0.042, "Fe": 0.04, "O": 0.053}}, "measured": ["Measured: heat capacity 149.6 J/(mol K) (300 K).", "Measured: heat capacity 149.22 J/(mol K), or 21.317 J/(K·mol of atoms) (298 K).", "Measured on MnFe2O4 (Fd-3m): highest zone-centre phonon 609 cm⁻¹ (nanostructure, 6 nm, Raman).", "Measured: standard entropy 37 cal/(mol K), or 22.1 J/(K·mol of atoms) (298 K).", "Measured: standard entropy 37 cal/(mol K) (298 K)."], "ground_state": {"method": "r²SCAN+U", "program": "dft", "energy_above_hull_meV_per_atom": 0, "magnetic_order": "ferrimagnetic"}, "notes_on_the_results": {"notes": ["The optical frequencies at Γ are without the shift of the longitudinal modes, which takes none above the highest.", "The zone's boundary is listed only where a wave doubles the cell. The softest mode there has 59% of its kinetic energy on Fe, 24% on O and 17% on Mn, and moves the atoms mostly across the wavevector. Fe moves furthest."]}, "run_times": {"this_property": ["r²SCAN+U single point (14 atoms, 6×6×6 k-mesh, spin-polarised): 16 s on 4 vCPUs (AMD EPYC).", "r²SCAN+U single point, 14 runs (spin-polarised): from 24 s (14 atoms, 6×6×6 k-mesh) to 71 s (28 atoms, 108 k-points) on 16 vCPUs (AMD EPYC), summing to 11 min.", "PBEsol+U single point, 2 runs (14 atoms, spin-polarised): 7 s (4×4×4 k-mesh) and 8 s (6×6×6 k-mesh) on 4 vCPUs (AMD EPYC).", "PBEsol+U relaxation (14 atoms, 5×5×5 k-mesh, spin-polarised, 4 steps): 11 s on 4 vCPUs (AMD EPYC).", "PBEsol+U single point with band energies, 2 runs (14 atoms, 6×6×6 k-mesh, spin-polarised): 7 s (bands at 2 k-points) and 14 s (bands at 47 k-points) on 4 vCPUs (AMD EPYC).", "PBEsol+U DFPT permittivity and Born charges with their ground state (14 atoms, 5×5×5 k-mesh, 8×8×8 k-mesh for the field's response in a reduced basis, spin-polarised): 92 s on 16 vCPUs (AMD EPYC).", "phonopy, phonon spectrum and thermal properties from given force constants (14 atoms): 3 s on 4 vCPUs (AMD EPYC).", "phonopy, phonon density of states from given force constants (14 atoms): 2 s on 4 vCPUs (AMD EPYC).", "phonopy, phonon dispersion from given force constants (14 atoms): 2 s on 4 vCPUs (AMD EPYC).", "Together these used 3.5 vCPU-hours."]}}